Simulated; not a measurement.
{"formula": "AlGeF5", "space_group": "Immm", "property": "Bader charges", "method": {"name": "r²SCAN, with Bader's analysis of the density", "program": "our DFT code", "known_error": "In our tests on over 100 crystals, our DFT code's and VASP's mean charges of an element differed by 0.01 e in the median, and by about 0.3 e at most, in perchlorates, where our DFT code's match a calculation with all the electrons."}, "notes": ["Sites are numbered by element in the order of the structure's list, and are given only where an element's atoms differ by 0.05 e or more.", "A Bader charge is not an oxidation state: in a salt it's usually smaller, and in an alloy it also counts how the atoms share the space.", "Our own script averages the atoms' charges, and gives any maximum of the density on a bond between two like atoms of a non-metal or metalloid to those atoms.", "The remaining notes are on the crystal's structure and ground state.", "The gap of a halide in r²SCAN is typically 25 to 35% too narrow, by our tests."], "structure": {"cell": {"a": 3.664, "b": 6.493, "c": 7.826}, "sites": [["Al", "2a", 0, 0, 0], ["Ge", "2c", 0.5, 0.5, 0], ["F", "2b", 0, 0.5, 0.5], ["F", "4g", 0, 0.2807, 0], ["F", "4i", 0, 0, 0.2274]], "relaxed_in": "r²SCAN", "starting_structure": "a calculated one from the Alexandria database"}, "values": {"mean_charges_e": {"Al": 2.65, "Ge": 1.62, "F": -0.85}, "charges_of_unlike_sites_e": {"F1": -0.89, "F2": -0.84, "F3": -0.85}, "mean_basin_volumes_Å3": {"Al": 3.0, "Ge": 14.5, "F": 15.1}}, "ground_state": {"method": "r²SCAN", "program": "our DFT code", "energy_above_hull_meV_per_atom": 133, "magnetic_order": "none"}, "run_times": {"this_property": ["Our DFT code, r²SCAN single point with Bader charges (7 atoms, 432 k-points): 8 s on 4 vCPUs (AMD EPYC)."]}}